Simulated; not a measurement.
{"compound": "V(C12H18N)2", "formula": "C24H36N2V", "g_per_mol": 403.5, "ligands_with_charges_guessed_from_their_bond_lengths": {"C12H18N": "c1c[cH-]c(CCN2CCCCC2)c1, bound by 5 C"}, "crystal": "The start is a measured structure (at 150 K, Bradley et al., 2002, doi:10.1021/om020170f; COD 4076870). As it's used here, it's in P2_1/c and is made of molecules, with 2 C24H36N2V in a primitive cell.", "method": "Plane-wave PAW DFT in VASP 6.6.1, at 520 eV, without spin–orbit coupling. rev-vdW-DF2 relaxed the crystal, with its cell and in its starting symmetry unless a mode at Γ proved clearly unstable, and the free molecule. r²SCAN-D4, r²SCAN+rVV10 and, in all but the dearest crystals, PBE0-D4 are single points on those structures. The compound is taken to stay this crystal and to evaporate whole: melting, other crystal forms, the loss of a ligand and decomposition weren't calculated, so a value doesn't show that it can be sublimed. Each molecule is in a cube that keeps it over 9 Å from its images, with a dipole correction. The crystal's k-mesh is 3×2×1 for its energies, in a primitive cell of 5.9×11.5×15.6 Å, and repeats over at least 10.5 Å for its relaxation. PBE0's exact exchange is cut off at 7 Å in both phases. No larger or smaller molecule was tried in the vapour. Its vibrations weren't calculated, so it has no vapour pressure, and the crystal's stability is untested.", "known_errors": ["In a check against measurements, rev-vdW-DF2 met our marks for enthalpies and temperatures, but missed our mark for changes between like compounds. They're mostly halides, carbonyls, cyclopentadienyls and β-diketonates, with no amide or alkoxide. Some vibrations, single points and gases' shapes were redone after its first scores.", "On 69 measured crystals the enthalpy's mean error was 13% in rev-vdW-DF2, 13% in r²SCAN-D4, 19% in r²SCAN+rVV10 and 11% in PBE0-D4, with biases of +8%, +3%, +17% and +3%. Part of that is the measurements', as two of one compound differ by 13% on average, in the 39 that have several. In rev-vdW-DF2 the change between 92 like pairs was off by 14 kJ/mol (81% of its mean size), with the right sign in 40 of the 53 changes of 10 kJ/mol or more.", "On 29, the kelvins at which a measured pressure is reached were off by 8%, 12%, 8% and 12%, in that order of methods, and the pressures by a mean 1.0, 1.6, 1.0 and 1.7 powers of ten. For the 16 metal-organics, hypothetical packings included, log10 of the calculated pressure over the measured one averaged +1.2, +1.9, +0.1 and +2.4, and 9 M(acac)3's entropies of sublimation were 12 to 20% too high, which r²SCAN+rVV10's high enthalpies offset.", "Hypothetical packings were off by 24% in 25 enthalpies and 15% in 6 temperatures, in rev-vdW-DF2. The worst temperature, ZrBr4's, was off by -44%.", "A second DFT program, our DFT code, repeated 44 early crystals' static energies on the same structures. It differed by a mean 1.5% in r²SCAN+rVV10, but was always lower in rev-vdW-DF2: by 4 to 7% for compounds with carbon, and by up to 18% for halides.", "In small crystals, 680 eV (six tested) or finer grids (five) moved the static energies by 0.6% at most. Another 3 Å on the least vacuum and the mesh's least repeat (eleven) moved them by up to 0.3%, or 2% in SbI3. A larger cell for the vibrations moved six crystals' entropies by up to 1.6%, and their lowest optical modes by up to 7%, but in 39 whose first cell had forces of over 0.04 eV/Å it moved the entropy by up to 6%, and in 17 of those a low mode by 10 to 58%. ", "For a random 30 early molecules of over 35 atoms, a longer search of the gas's shapes, from another seed, gained at most 0.6 kJ/mol (0.3% of the static energy). "], "spin": {"net_unpaired_electrons": "3", "about": "The lowest that was found in r²SCAN, for the molecule in its starting shape. It's held in both phases, with the crystal's molecules parallel.", "others_in_kJ_per_mol_above_it": {"1": 66}}, "sublimation": [{"change": "V(C12H18N)2, crystal → V(C12H18N)2, gas", "static_energy_kJ_per_mol": {"rev-vdW-DF2": 159.3, "r²SCAN-D4": 140.7, "r²SCAN+rVV10": 166.3, "PBE0-D4": 132.7, "range": "33.6 kJ/mol, 22% of their mean size"}, "enthalpy_at_298_K_kJ_per_mol_guessed_as_2RT_less": {"rev-vdW-DF2": 154.4, "r²SCAN-D4": 135.7, "r²SCAN+rVV10": 161.3, "PBE0-D4": 127.8, "range": "33.5 kJ/mol, 23% of their mean size"}}], "parts_of_the_first_static_energy_kJ_per_mol": {"parting_the_rigid_molecules_in_rev-vdW-DF2": 184.1, "their_relaxing_in_the_gas_in_rev-vdW-DF2": -24.8, "the_D4_term_of_r²SCAN-D4": 92.5, "the_D4_term_of_PBE0-D4": 145.0}, "in_rev-vdW-DF2": {"mean_bonds_Å": {"measured": {"V–C": 2.269}, "relaxed_crystal": {"V–C": 2.263}, "gas": {"V–C": 2.264}}, "crystal": {"density_g_per_cm3": 1.285, "short_contacts_between_molecules_Å": {"H···H": 2.15, "C···H": 2.8, "N···H": 2.82}, "space_group": "P2_1/c", "hall_symbol": "-P 2ybc", "cell_Å_and_degrees": [5.895, 11.498, 15.558, 90.0, 98.615, 90.0], "fractional_sites": "V 0.0000 0.5000 0.5000; N 0.2318 0.0575 0.3556; C 0.4674 0.0964 0.3521; C 0.2254 0.9305 0.3650; C 0.1356 0.1152 0.4260; C 0.5674 0.0407 0.2771; C 0.3113 0.8701 0.2887; C 0.5564 0.9081 0.2819; C 0.0790 0.2438 0.4066; C 0.7467 0.3964 0.5638; C 0.9666 0.3847 0.6156; C 0.7595 0.3464 0.4805; C 0.1144 0.3284 0.5638; C 0.9873 0.3040 0.4800; H 0.4682 0.1916 0.3448; H 0.5794 0.0758 0.4150; H 0.0475 0.9043 0.3691; H 0.3322 0.9021 0.4270; H 0.2542 0.1078 0.4889; H 0.9763 0.0692 0.4349; H 0.7460 0.0706 0.2787; H 0.4680 0.0709 0.2152; H 0.1969 0.8939 0.2283; H 0.3001 0.7751 0.2970; H 0.6727 0.8773 0.3400; H 0.6186 0.8682 0.2252; H 0.2347 0.2894 0.3933; H 0.9541 0.2490 0.3466; H 0.5960 0.4376 0.5833; H 0.0151 0.4131 0.6829; H 0.6206 0.3430 0.4258; H 0.2946 0.3071 0.5842"}, "gas": {"V(C12H18N)2": {"search": "The learned potential OrbMol-v2 relaxed 88 shaken starts, with any groups turned, and no other isomer tried. DFT relaxed the shape that it has in the crystal's start, and the potential's lowest. The second ended lower, by 18.1 kJ/mol.", "ligand_atoms_at_bonding_distance": "V has 10 C", "dipole_D_in_r²SCAN": 0.9, "structure_Å": "V 1.963 1.089 -1.164; N -0.502 -2.597 1.041; N -1.943 1.564 0.048; C -0.950 -3.924 0.623; C -0.155 -2.580 2.462; C -2.956 0.713 -0.578; C -2.429 2.105 1.317; C 0.594 -2.082 0.225; C -1.511 2.601 -0.885; C -2.173 -4.372 1.423; C -1.347 -2.975 3.330; C -3.355 -0.452 0.323; C -2.799 0.985 2.289; C -1.879 -4.350 2.924; C -3.851 0.059 1.677; C 0.177 -1.749 -1.212; C -0.351 3.481 -0.408; C 3.155 0.005 -2.750; C 2.076 0.679 -3.390; C 2.514 1.447 0.993; C 3.210 2.397 0.189; C 2.603 -0.963 -1.859; C 0.860 0.124 -2.891; C 1.115 1.685 0.847; C 2.237 3.219 -0.450; C 1.176 -0.896 -1.941; C 0.933 2.787 -0.048; H -1.197 -3.893 -0.449; H -0.126 -4.673 0.748; H 0.188 -1.563 2.717; H 0.700 -3.274 2.670; H -2.543 0.338 -1.531; H -3.864 1.316 -0.836; H -1.643 2.736 1.760; H -3.321 2.762 1.149; H 1.459 -2.791 0.221; H 0.948 -1.153 0.701; H -1.203 2.092 -1.815; H -2.367 3.272 -1.150; H -2.473 -5.381 1.095; H -3.012 -3.690 1.198; H -2.142 -2.218 3.209; H -1.045 -2.967 4.391; H -4.135 -1.049 -0.181; H -2.479 -1.107 0.481; H -1.889 0.404 2.524; H -3.160 1.428 3.232; H -1.118 -5.119 3.157; H -2.781 -4.608 3.503; H -4.795 0.619 1.542; H -4.073 -0.783 2.354; H 0.012 -2.679 -1.787; H -0.790 -1.221 -1.175; H -0.679 4.094 0.451; H -0.145 4.202 -1.218; H 4.215 0.198 -2.906; H 2.164 1.476 -4.125; H 2.971 0.667 1.600; H 4.289 2.474 0.076; H 3.173 -1.636 -1.221; H -0.147 0.415 -3.188; H 0.309 1.118 1.306; H 2.442 4.047 -1.127"}}}, "run_times": ["r²SCAN single point on a molecule, to choose its spin, in VASP, 2 runs (63 atoms): 126 to 209 s each on 16 vCPUs (Intel Xeon).", "rev-vdW-DF2 relaxation of a crystal and its cell in VASP (126 atoms): 1,610 s on 16 vCPUs (AMD EPYC).", "single points on a crystal, up to r²SCAN+rVV10, in VASP (126 atoms): 731 s on 16 vCPUs (AMD EPYC).", "single points on a crystal, up to PBE0, in VASP (126 atoms): 4,743 s on 32 vCPUs (Intel Xeon).", "rev-vdW-DF2 single point on a molecule in its crystal's shape, in VASP (63 atoms): 1,723 s on 16 vCPUs (Intel Xeon).", "a search of a molecule's shapes, with the learned potential OrbMol-v2 (63 atoms): 716 s on 8 vCPUs (Intel Xeon).", "rev-vdW-DF2 relaxation of a molecule in VASP, 2 runs (63 atoms): 2,428 to 4,555 s each on 16 vCPUs (AMD EPYC, Intel Xeon).", "single points on a molecule, up to r²SCAN+rVV10, in VASP (63 atoms): 4,661 s on 16 vCPUs (AMD EPYC).", "single points on a molecule, up to PBE0, in VASP (63 atoms): 5,698 s on 16 vCPUs (AMD EPYC)."]}